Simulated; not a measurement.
{"formula": "La4PNS2", "space_group": "P2/m", "property": "electric field gradients and quadrupole couplings", "method": {"name": "r²SCAN", "program": "dft", "known_error": "In our tests on 74 crystals, 83 quadrupole couplings of various elements lay typically 10% from the measured ones, and within 25% four times in five, though small ones can be far off."}, "notes": ["The gradients are for atoms at rest. Vzz is the tensor's principal value of largest size. A coupling is the size of eQVzz/h, for the isotope's tabulated quadrupole moment Q (Stone, IAEA, INDC(NDS)-0833, 2021). A site's number counts its element's sites in the structure's order."], "caution": "Some of these results are doubtful; see the notes after them.", "values": {"sites": {"La1": {"Vzz_1e21_V_per_m2": -4.25, "asymmetry": 0.24, "isotope": "139La", "quadrupole_coupling_size_MHz": 21.2, "highest_NQR_line_MHz": 4.51}, "La2": {"Vzz_1e21_V_per_m2": 4.31, "asymmetry": 0.25, "isotope": "139La", "quadrupole_coupling_size_MHz": 21.4, "highest_NQR_line_MHz": 4.57}, "P": {"Vzz_1e21_V_per_m2": 0.42, "asymmetry": 0.42}, "N": {"Vzz_1e21_V_per_m2": -0.28, "asymmetry": 0.66, "Vzz_axis": "at 25° to its shortest bond (to La)", "isotope": "14N", "quadrupole_coupling_size_MHz": 0.14, "highest_NQR_line_MHz": 0.128}, "S1": {"Vzz_1e21_V_per_m2": 0.86, "asymmetry": 0.09, "isotope": "33S", "quadrupole_coupling_size_MHz": 1.44, "highest_NQR_line_MHz": 0.719}, "S2": {"Vzz_1e21_V_per_m2": -0.68, "asymmetry": 0.26, "isotope": "33S", "quadrupole_coupling_size_MHz": 1.14, "highest_NQR_line_MHz": 0.574}}}, "structure": {"cell": {"a": 7.069, "b": 4.069, "c": 7.181, "beta": 109.1}, "sites": [["La", "2m", 0.2762, 0, 0.7793], ["La", "2n", 0.2621, 0.5, 0.2325], ["P", "1a", 0, 0, 0], ["N", "1e", 0.5, 0.5, 0], ["S", "1f", 0, 0.5, 0.5], ["S", "1g", 0.5, 0, 0.5]], "relaxed_in": "r²SCAN", "starting_structure": "a calculated one from the Alexandria database"}, "ground_state": {"method": "r²SCAN", "program": "dft", "energy_above_hull_meV_per_atom": 66, "magnetic_order": "none"}, "notes_on_the_results": {"notes": ["By Löwdin's projections, N's p orbital along the axis of Vzz holds 1.39 electrons, and the two across it 1.38 each on average. These counts move charge from anions to cations, so they compare only between sites with like neighbours, and to about 0.03 electron. In our tests an imbalance of under 0.2 electron followed the gradient poorly.", "At La1, La2, P, S1 and S2, a coarser mesh of k-points may change the gradient by up to a quarter, or by 0.04 × 10²¹ V/m² where it is small."]}, "run_times": {"this_property": ["r²SCAN single point with electric field gradients, 2 runs (8 atoms): 17 s (960 k-points) and 18 s (1,920 k-points) on 16 vCPUs (AMD EPYC).", "r²SCAN single point (8 atoms, 420 k-points): 11 s on 16 vCPUs (AMD EPYC).", "Together these used 12 vCPU-minutes."]}}